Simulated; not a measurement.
{"formula": "EuZn2P2", "space_group": "P-3m1", "property": "sound speeds, the Debye temperature, and rough estimates of the thermal conductivity", "method": {"name": "Christoffel's equation for sound, starting from the crystal as relaxed in optB88-vdW", "program": "VASP 6.6.1", "run_in": "optB88-vdW", "by_quantity": ["Debye temperature, longitudinal speed of sound, transverse speed of sound: optB88-vdW, from the elastic constants"], "in_general": "The elastic constants, from strained cells in the ground state's own method, give the speeds and the Debye temperature. Cahill's model gives the conductivity of a glass, and Slack's formula a rough one for the crystal, with no scattering calculated and the anharmonicity guessed from Poisson's ratio. In our test on 51 measured crystals, with r²SCAN's elastic constants, Slack's was typically off by a factor of 2.6, either way. The ground state's own program gives the stresses. Our own scripts fit the elastic constants to them, and apply the published formulas."}, "structure": {"cell": {"a": 4.089, "c": 6.848}, "sites": [["Eu", "1a", 0, 0, 0], ["Zn", "2d", "1/3", "2/3", 0.3637], ["P", "2d", "1/3", "2/3", 0.7342]], "relaxed_in": "optB88-vdW", "starting_structure": "a calculated one from the Materials Project"}, "values": {"longitudinal_sound_speed_of_a_polycrystal_in_km/s": 4.62, "shear_sound_speed_of_a_polycrystal_in_km/s": 2.66, "Debye_mean_of_the_sound_speeds_in_km/s": 2.94, "highest_sound_speed_in_any_direction_in_km/s": 4.9, "lowest_sound_speed_in_any_direction_in_km/s": 2.38, "acoustic_impedance_of_a_polycrystal_in_MRayl": 26.6, "Debye_temperature_from_the_elastic_constants_in_K": 323, "least_lattice_thermal_conductivity_at_300_K_by_Cahill's_model_in_W/(m_K)": 0.7, "lattice_thermal_conductivity_at_300_K_by_Slack's_formula_in_W/(m_K)": null}, "notes_on_the_results": {"notes": ["Sound, from the elastic constants by VASP's optB88-vdW: in a polycrystal 4.62 km/s lengthwise and 2.66 in shear, from a bulk modulus of 68.7 GPa, a shear modulus of 40.7 GPa and a density of 5.77 g/cm³. Its acoustic impedance is 26.6 MRayl.", "The three waves' speeds in km/s are 4.80, 3.02 and 2.38 along a; 4.43, 2.53 and 2.53 along c. Over all directions they range from 2.38 to 4.90.", "Debye temperature: 323 K, from a mean speed of 2.94 km/s, which is over the single crystal's directions and weights the slowest waves most.", "Cahill's model gives 0.70 W/(m K) at 300 K for the conductivity that its lattice would have as a glass, which is roughly the least that it could have.", "In optB88-vdW it is a metal, whose electrons carry and scatter heat, so Slack's estimate is left out."]}, "run_times": {"this_calculation": ["The learned potential PET-OMat, finite-difference Hessian to precondition DFT's relaxation, 5 runs (5 atoms): 14 to 16 s each on 4 vCPUs (AMD EPYC), summing to 75 s.", "VASP, optB88-vdW relaxation in a fixed cell for the elastic constants, 5 runs (5 atoms, 2,890 k-points, spin-polarised): from 7.5 min (2 steps) to 55 min (3 steps) on 16 vCPUs (AMD EPYC), summing to 3.3 h.", "Together these used 53 vCPU-hours."]}}